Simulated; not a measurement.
{"formula": "NaYbFeO3", "space_group": "C2/m", "property": "Bader charges", "method": {"name": "r²SCAN+U (U = 2.5 eV on Fe), with Bader's analysis of the density", "program": "our DFT code", "known_error": "In our tests on over 100 crystals, our DFT code's and VASP's mean charges of an element differed by 0.01 e in the median, and by about 0.3 e at most, in perchlorates, where our DFT code's match a calculation with all the electrons."}, "notes": ["A Bader charge is not an oxidation state: in a salt it's usually smaller, and in an alloy it also counts how the atoms share the space.", "Our own script averages the atoms' charges, and gives any maximum of the density on a bond between two like atoms of a non-metal or metalloid to those atoms.", "Electrons between the atoms, as in an electride, count as an atom's unless the density has a maximum there.", "The values leave out spin–orbit coupling.", "The remaining notes are on the crystal's structure and ground state.", "r²SCAN binds trivalent Yb too weakly, by about 0.6 eV for each Yb atom beyond its usual error, and divalent YbCl₂ by 0.4, in our tests against measurement. It also puts Yb's filled 4f levels too high, which narrows the gap of a compound of divalent Yb or closes it.", "The ground state's two gaps alone don't show whether spin–orbit coupling has inverted the bands.", "r²SCAN+U can choose the wrong magnetic order, or give one to a crystal that really has none.", "With a U, an order of the d orbitals can distort a crystal far more than it really does."], "caution": "The crystal's structure or ground state is in some doubt; see the notes after the results.", "structure": {"cell": {"a": 10.673, "b": 3.315, "c": 8.898, "beta": 115.04}, "sites": [["Na", "4i", 0.3294, 0, 0.1635], ["Yb", "2a", 0, 0, 0], ["Yb", "2c", 0, 0, 0.5], ["Fe", "4i", 0.3311, 0, 0.6674], ["O", "4i", 0.0112, 0, 0.2563], ["O", "4i", 0.338, 0, 0.4372], ["O", "4i", 0.3451, 0, 0.9014]], "relaxed_in": "r²SCAN+U (U = 2.5 eV on Fe)", "starting_structure": "a calculated one from the Open Quantum Materials Database"}, "values": {"mean_charges_e": {"Na": 0.85, "Yb": 2.03, "Fe": 1.44, "O": -1.44}, "mean_basin_volumes_Å3": {"Na": 7.5, "Yb": 12.2, "Fe": 9.9, "O": 13.9}}, "ground_state": {"method": "r²SCAN+U", "program": "our DFT code", "energy_above_hull_meV_per_atom": 37, "magnetic_order": "ferromagnetic", "kind_of_order_is_decided_in_this_method": false}, "notes_on_the_results": {"notes": ["The remaining notes are on the crystal's structure and ground state.", "The crystal's relaxation began in space group Cmcm with 12 atoms in the primitive cell, and didn't keep that symmetry.", "The lowest calculated mixture of competing phases rests on the fitted energy of Fe, with which that metal's compounds are usually off by 0.1 eV for each of its atoms, and seldom by over 0.3. Alloys and other metal-rich compounds of Fe are left out in r²SCAN+U, and one of them might lower the mixture.", "The magnetic order is undecided, since the lowest states are too close to rank with confidence.", "The crystal comes out as a metal with its U, which suits insulators: a U favours moments, and an order of charges or orbitals that would open a gap can be missed."]}, "run_times": {"this_property": ["Our DFT code, r²SCAN+U single point with Bader charges (12 atoms, 960 k-points, spin-polarised): 3.4 min on 16 vCPUs (Intel Xeon)."]}}